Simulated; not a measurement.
{"formula": "Nb2Ga3Al3", "space_group": "P-4m2", "property": "plasma frequency and Fermi velocity", "method": {"name": "r²SCAN", "program": "The DFT code and BoltzTraP2 26.3.1", "known_error": "In our tests on 28 metals, its plasma frequencies missed the measured ones by 13% in the median and were mostly too high, most of all in the magnets Fe and FeSn, at 1.7 and 2.6 times the measured."}, "notes": ["BoltzTraP2 interpolated the bands from 7150 irreducible k-points. The sums over the Fermi surface are at 300 K, without spin–orbit coupling. The plasma frequency is Drude's, unscreened. All electrons are taken to have one mean free path λ, which isn't calculated. Correlations that make electrons heavier are left out."], "caution": "The crystal's structure or ground state is in some doubt; see the notes after the results.", "values": {"plasma_frequency_eV": 1.58, "rms_fermi_velocity_1e5_m_per_s": 3.15, "resistivity_times_mean_free_path_1e-16_ohm_m2": 69.9, "lowest_plasma_frequency_eV": 1.06, "highest_plasma_frequency_eV": 2.3, "resistivity_times_mean_free_path_along_best_axis_1e-16_ohm_m2": 34.5, "resistivity_times_mean_free_path_along_worst_axis_1e-16_ohm_m2": 143}, "structure": {"cell": {"a": 3.807, "c": 8.596}, "sites": [["Nb", "2g", 0, 0.5, 0.2496], ["Ga", "1a", 0, 0, 0], ["Ga", "1b", 0.5, 0.5, 0], ["Ga", "1c", 0.5, 0.5, 0.5], ["Al", "1d", 0, 0, 0.5], ["Al", "2g", 0, 0.5, 0.747]], "relaxed_in": "r²SCAN", "starting_structure": "a calculated one from the Materials Project"}, "ground_state": {"method": "r²SCAN", "program": "dft", "energy_above_hull_meV_per_atom": 37, "magnetic_order": "none"}, "notes_on_the_results": {"notes": ["The plasma frequency is 1.06 eV in the ab plane and 2.30 along c, with a root mean square of 1.58. On their own k-mesh, these sums have 0.15 states per eV and atom at the Fermi level.", "The resistivity times λ is 143 × 10⁻¹⁶ Ω m² in the ab plane and 34.5 along c, with a harmonic mean of 69.9.", "The remaining notes are on the crystal's structure and ground state.", "The ground state's bands, in r²SCAN, touch or overlap only slightly, and that functional can close a real gap."]}, "run_times": {"this_property": ["r²SCAN single point with band energies, 2 runs (8 atoms, 384 k-points): 16 s (bands at 72 k-points) and 18 s (bands at 165 k-points) on 4 vCPUs (AMD EPYC).", "r²SCAN single point with band energies, 11 runs (8 atoms, 384 k-points): from 7 s (bands at 320 k-points) to 40 s (bands at 2,592 k-points) on 16 vCPUs (AMD EPYC), summing to 3.5 min.", "BoltzTraP2, band interpolation and Boltzmann transport, 5 runs (8 atoms): from 3 s (4 bands, 72 irreducible k-points) to 69 s (5 bands, 2,592 irreducible k-points) on 4 vCPUs (AMD EPYC), summing to 90 s.", "BoltzTraP2, band interpolation and Boltzmann transport (8 atoms, 5 bands, 7,150 irreducible k-points): 4.4 min on 32 vCPUs (AMD EPYC).", "Together these used 3.4 vCPU-hours."]}}